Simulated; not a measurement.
{"formula": "VNi6Cu2", "space_group": "P-62m", "property": "electric field gradients and quadrupole couplings", "method": {"name": "r²SCAN", "program": "our DFT code", "known_error": "In our tests on 74 crystals, 83 quadrupole couplings of various elements lay typically 10% from the measured ones, and within 25% four times in five, though small ones can be far off."}, "notes": ["The gradients are for atoms at rest. Vzz is the tensor's principal value of largest size. A coupling is the size of eQVzz/h, for the isotope's tabulated quadrupole moment Q (Stone, IAEA, INDC(NDS)-0833, 2021). A site's number counts its element's sites in the structure's order."], "caution": "Some of these results are doubtful; see the notes after them.", "values": {"sites": {"V": {"Vzz_1e21_V_per_m2": 0.58, "asymmetry": 0.0, "isotope": "51V", "quadrupole_coupling_size_MHz": 0.73, "highest_NQR_line_MHz": 0.157}, "Ni1": {"Vzz_1e21_V_per_m2": 3.7, "asymmetry": 0.07, "isotope": "61Ni", "quadrupole_coupling_size_MHz": 14.5, "highest_NQR_line_MHz": 7.26}, "Ni2": {"Vzz_1e21_V_per_m2": -3.71, "asymmetry": 0.62, "isotope": "61Ni", "quadrupole_coupling_size_MHz": 14.5, "highest_NQR_line_MHz": 7.72}, "Cu": {"Vzz_1e21_V_per_m2": 0.34, "asymmetry": 0.0, "Vzz_axis": "along c (towards a neighbouring Cu)", "isotope": "63Cu", "quadrupole_coupling_size_MHz": 1.8, "highest_NQR_line_MHz": 0.899}}}, "structure": {"cell": {"a": 6.814, "c": 2.452}, "sites": [["V", "1a", 0, 0, 0], ["Ni", "3f", 0.3489, 0, 0], ["Ni", "3g", 0.6946, 0, 0.5], ["Cu", "2d", "1/3", "2/3", 0.5]], "relaxed_in": "r²SCAN", "starting_structure": "a calculated one from the Alexandria database"}, "ground_state": {"method": "r²SCAN", "program": "our DFT code", "energy_above_hull_meV_per_atom": 117, "magnetic_order": "none"}, "notes_on_the_results": {"notes": ["By Löwdin's projections, Cu's d orbitals hold 9.75 electrons, and dxy + dx²−y² − (dxz + dyz)/2 − dz² is −0.04, with z along the axis of Vzz. These counts move charge from anions to cations, so they compare only between sites with like neighbours, and to about 0.03 electron. A positive imbalance makes Vzz more positive, but uneven p orbitals, which aren't counted, often outweigh it.", "The gradient at Ni1 and Ni2 is less sure than the known error says. In our repeats of gradients over 0.3 × 10²¹ V/m² that passed our other checks, our DFT code's and VASP's sizes differed by over a quarter at 17 of 48 sites of Ni and 12 of 44 of Ir, against 4% of all others.", "At V, Ni1 and Ni2, a coarser mesh of k-points may change the gradient by up to a quarter, or by 0.04 × 10²¹ V/m² where it is small."]}, "run_times": {"this_property": ["Our DFT code, r²SCAN single point with electric field gradients (9 atoms, 4,752 k-points): 48 s on 16 vCPUs (Intel Xeon).", "Our DFT code, r²SCAN single point with electric field gradients (9 atoms, 2,600 k-points): 1.9 min on 4 vCPUs (Intel Xeon).", "Our DFT code, r²SCAN single point (9 atoms, 1,280 k-points): 75 s on 4 vCPUs (Intel Xeon).", "Together these used 25 vCPU-minutes."]}}